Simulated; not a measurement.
{"formula": "Sc6P2Te3S", "space_group": "C2/m", "property": "electric field gradients and quadrupole couplings", "method": {"name": "r²SCAN", "program": "dft", "known_error": "In our tests on 74 crystals, 83 quadrupole couplings of various elements lay typically 10% from the measured ones, and within 25% four times in five, though small ones can be far off."}, "notes": ["The gradients are for atoms at rest. Vzz is the tensor's principal value of largest size. A coupling is the size of eQVzz/h, for the isotope's tabulated quadrupole moment Q (Stone, IAEA, INDC(NDS)-0833, 2021). A site's number counts its element's sites in the structure's order.", "Spin–orbit coupling is left out, which can move the gradients at and beside Te. In our tests it moved some heavy elements' by next to nothing, and Bi's in Bi₂Se₃ by over half."], "caution": "Some of these results are doubtful; see the notes after them.", "structure": {"cell": {"a": 17.365, "b": 3.895, "c": 8, "beta": 105.56}, "sites": [["Sc", "4i", 0.1585, 0, 0.6118], ["Sc", "4i", 0.177, 0, 0.0583], ["Sc", "4i", 0.4882, 0, 0.2732], ["P", "4i", 0.3334, 0, 0.1671], ["Te", "2a", 0, 0, 0], ["Te", "4i", 0.3346, 0, 0.6656], ["S", "2c", 0, 0, 0.5]], "relaxed_in": "r²SCAN", "starting_structure": "a calculated one from the Alexandria database"}, "values": {"sites": {"Sc1": {"Vzz_1e21_V_per_m2": 1.68, "asymmetry": 0.16, "Vzz_axis": "towards a neighbouring S", "isotope": "45Sc", "quadrupole_coupling_size_MHz": 8.96, "highest_NQR_line_MHz": 1.91}, "Sc2": {"Vzz_1e21_V_per_m2": 0.33, "asymmetry": 0.35, "Vzz_axis": "at 71° to its shortest bond (to P)", "isotope": "45Sc", "quadrupole_coupling_size_MHz": 1.78, "highest_NQR_line_MHz": 0.377}, "Sc3": {"Vzz_1e21_V_per_m2": -1.53, "asymmetry": 0.02, "Vzz_axis": "towards a neighbouring P", "isotope": "45Sc", "quadrupole_coupling_size_MHz": 8.12, "highest_NQR_line_MHz": 1.74}, "P": {"Vzz_1e21_V_per_m2": 0.08, "asymmetry": 0.51}, "Te1": {"Vzz_1e21_V_per_m2": 6.75, "asymmetry": 0.04}, "Te2": {"Vzz_1e21_V_per_m2": 6.54, "asymmetry": 0.03}, "S": {"Vzz_1e21_V_per_m2": -0.95, "asymmetry": 0.37, "isotope": "33S", "quadrupole_coupling_size_MHz": 1.6, "highest_NQR_line_MHz": 0.818}}}, "ground_state": {"method": "r²SCAN", "program": "dft", "energy_above_hull_meV_per_atom": 37, "magnetic_order": "none"}, "notes_on_the_results": {"notes": ["At Sc2, a coarser mesh of k-points changes the gradient by 7%.", "At P, Te1, Te2 and S, a coarser mesh of k-points may change the gradient by up to a quarter, or by 0.04 × 10²¹ V/m² where it is small."]}, "run_times": {"this_property": ["r²SCAN single point with electric field gradients, 2 runs (12 atoms): 15 s (405 k-points) and 22 s (756 k-points) on 16 vCPUs (AMD EPYC)."]}}